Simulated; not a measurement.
{"film": "amorphous In–Zn oxide (In:Zn = 2:1)", "defect": "an oxygen vacancy", "method": "Plane-wave PAW DFT in VASP 6.6.1, with the potentials In_d, Ga_d_GW, Zn, O and H, at 450 eV, in a periodic amorphous cell of about 72 metal atoms, made self-consistent at the one k-point (¼, ¼, ¼). Each run begins with a rough one in PBEsol, which in a charged cell gives a BRMIX warning, as it starts from neutral atoms. Every run is a single point at a structure that r²SCAN relaxed in our DFT code, in a cell that a learned potential had quenched. A defect's structure is a minimum from a search about one site. It needn't be the lowest there, nor its charge the stable one. The cell has one defect for about 100 O, and a uniform background cancels any charge. Its O are matched to the perfect film's by the least movement, which also names any vacant site, and a distance from the defect is from the nearest of that site and its H. The O K edge is the absorption of X-rays by one O's 1s electron, in the dipole approximation, as the mean of three polarisations. The cell is made self-consistent, without spin, with a whole 1s electron or half of one taken from that O and from the cell, in the meta-GGA r²SCAN or LAK. With that density held, the empty levels are found at four special k-points. A line's energy is its level, plus the cost in total energy of the whole hole in the same functional, plus one constant for each method, which puts crystalline ZnO's highest peak at 537.6 eV, the median of seven published spectra, which span 1.1 eV. Lines are Gaussians, 1 eV wide at half height, and there are no vibrations or excitations of a second electron. Everything is for 528 to 548 eV. The edge is where the cross-section first reaches 0.25 Mb, the mean energy is weighted by it, and a peak is a maximum that stands out by 3% of the highest. An initial-state shift is the depth of r²SCAN's 1s level with no hole, less the mean in the perfect cell. For that, the levels of the half of the atoms that lie furthest from the defect are aligned with the perfect cell's. The O is the hydroxyl's, or at a vacancy the one within 4 Å whose level the vacancy changes most, up or down. It's compared with the O at the same site of the perfect film. A film's spectrum would be the mean over all its O. The initial-state shifts aren't corrected for the charged defect's periodic images or background. In, Ga and Zn count as bonded to O within 2.65, 2.35 and 2.5 Å, and to H within 2.45, 2.2 and 2.25, and H to O within 1.3.", "film's_making": "The film is modelled by 8 cubic, periodic and stoichiometric cells of 168 atoms, with no surface and no hydrogen of their own. A learned potential cooled each from a melt, at 30 K/ps from 1,900 to 700 K, at no pressure. Most compositions were cooled more slowly, but those like this one then tend to crystallise. r²SCAN relaxed the cells to zero pressure, though a cube keeps a shear stress of about 1 GPa, and aged them: it put a vacancy (neutral, and +2) or a proton at each O, or a hydride beside each metal atom, relaxed, undid that and relaxed again, and kept any form that was over 0.04 eV lower with no O–O or metal–metal bond. A wider search can still find lower ones. A sputtered or ALD film isn't made so, and its structure may differ.", "known_errors": "At three sites in r²SCAN with a whole hole, a 3×3×3 mesh in place of the four k-points changed the cross-section by 1% on average, and moved the edge and peaks by at most 0.1 eV, though a faint peak can come or go. No larger cell was tried, and no second code has repeated a spectrum.", "lab_check": "Six measured peaks of crystalline β-Ga₂O₃, In₂O₃ and Mg(OH)₂ were compared with our nearest ones. On the scale that we had fixed beforehand, from the highest peaks of ZnO and MgO, r²SCAN's with a whole hole were 1.0 eV off on average, or 30% of the peaks' spacing, which misses our bar of 15%. That matched different peaks of MgO, so after seeing the spectra we set the scale here on ZnO alone. On it the miss is 0.5 eV (15%) with a whole hole in either functional, which is no fresh test. Half a hole does as well on the oxides, but gives no separate first peak in the hydroxide. The heights weren't checked, and we found no measured spectrum of a film like these or of a defect.", "series": "O K edges: oxygen vacancies in amorphous In–Zn oxide (In:Zn = 2:1)", "cell": {"name": "cell 2, site 128", "atoms_with_no_defect": "In48 Zn24 O96", "side_Å": 13.0, "film's_density_g/cm³": 6.48}, "charge": "+2", "metals_about_the_vacant_site_in_the_perfect_film": "In3", "atoms_within_4_Å_of_the_defect_or_described_below,_by_their_numbers_in_this_cell,_xyz_in_Å": "the vacant site: 0.00 0.00 0.00; O 147: -0.80 1.04 1.26; In 17: -1.84 0.78 -0.90; In 20: 1.19 1.20 1.73; O 100: -1.01 -0.68 -2.28; In 22: 0.47 -2.05 -1.58; O 146: 1.96 2.02 -0.07; O 128: -0.43 2.04 -2.11; O 159: -2.97 -0.66 0.45; O 125: 1.73 -0.61 -2.48; In 15: -2.01 -0.29 2.47; O 124: -0.33 -1.75 2.70; Zn 57: 1.50 -2.04 2.05; O 151: 1.40 -2.94 0.20; In 41: 2.96 0.59 -1.27; O 127: 2.37 -0.32 2.33; O 96: -1.14 -3.07 -0.73; Zn 59: 0.44 3.29 -0.94; In 46: 0.23 0.66 -3.61; O 81: 3.67 -0.97 -0.23; O 164: -3.13 2.18 0.07", "O": "atom 147", "is": "the most changed O within 4 Å", "neighbours_(and_how_many_O_each_metal_has)": "In at 2.05 Å (4 O), In at 2.16 Å (6 O), In at 2.38 Å (6 O), In at 2.41 Å (6 O)", "from_the_defect_Å": 1.82, "in_the_perfect_film": "In at 2.09 Å (5 O), In at 2.13 Å (6 O), In at 2.22 Å (6 O), In at 2.23 Å (6 O)", "moved_from_there_Å": 1.35, "initial-state_shift_in_r²SCAN_eV": 0.61, "of_which_the_change_from_the_perfect_film_eV": 0.45, "absorption_in_the_perfect_film": {"cross-section_in_Mb_at_every_0.5_eV_from_528_eV": {"r²SCAN, whole hole": "0.00 0.00 0.00 0.00 0.00 0.01 0.04 0.12 0.26 0.52 0.95 1.33 1.15 0.68 0.45 0.46 0.54 0.65 0.78 0.81 0.81 0.82 0.81 0.71 0.58 0.55 0.57 0.54 0.43 0.33 0.28 0.27 0.26 0.24 0.23 0.23 0.25 0.29 0.31 0.33 0.34", "r²SCAN, half a hole": "0.00 0.00 0.00 0.00 0.02 0.04 0.09 0.17 0.29 0.53 0.98 1.37 1.17 0.73 0.57 0.56 0.59 0.72 0.85 0.97 0.99 1.01 0.98 0.84 0.73 0.77 0.81 0.71 0.53 0.41 0.36 0.33 0.31 0.28 0.26 0.28 0.31 0.33 0.36 0.36 0.35", "LAK, whole hole": "0.00 0.00 0.00 0.00 0.00 0.01 0.05 0.12 0.26 0.51 0.92 1.28 1.14 0.68 0.45 0.46 0.53 0.63 0.75 0.78 0.77 0.77 0.77 0.69 0.56 0.52 0.54 0.52 0.43 0.33 0.28 0.26 0.25 0.24 0.23 0.23 0.25 0.29 0.31 0.33 0.34"}, "peaks_in_eV_(and_Mb)": {"r²SCAN, whole hole": "533.6 (1.35), 538.7 (0.82)", "r²SCAN, half a hole": "533.6 (1.38), 538.7 (1.01), 540.9 (0.81)", "LAK, whole hole": "533.6 (1.30), 537.6 (0.78)"}, "edge_eV": {"r²SCAN, whole hole": 531.98, "r²SCAN, half a hole": 531.85, "LAK, whole hole": 531.98}, "mean_energy_eV": {"r²SCAN, whole hole": 538.24, "r²SCAN, half a hole": 538.39, "LAK, whole hole": 538.25}}, "absorption_with_the_defect": {"cross-section_in_Mb_at_every_0.5_eV_from_528_eV": {"r²SCAN, whole hole": "0.00 0.00 0.00 0.00 0.03 0.09 0.19 0.40 0.67 0.91 1.08 1.17 1.02 0.69 0.45 0.38 0.40 0.48 0.58 0.60 0.57 0.59 0.59 0.56 0.53 0.54 0.53 0.50 0.41 0.36 0.35 0.36 0.35 0.34 0.32 0.32 0.33 0.34 0.36 0.38 0.40", "r²SCAN, half a hole": "0.00 0.00 0.00 0.01 0.05 0.12 0.27 0.46 0.67 0.92 1.21 1.41 1.24 0.83 0.58 0.50 0.51 0.61 0.69 0.68 0.70 0.73 0.70 0.63 0.67 0.72 0.67 0.56 0.49 0.46 0.44 0.42 0.40 0.38 0.36 0.36 0.37 0.39 0.40 0.42 0.43", "LAK, whole hole": "0.00 0.00 0.00 0.01 0.04 0.11 0.21 0.44 0.70 0.90 1.03 1.09 0.98 0.69 0.44 0.38 0.40 0.46 0.56 0.58 0.55 0.55 0.55 0.52 0.50 0.52 0.52 0.49 0.42 0.36 0.36 0.37 0.36 0.33 0.31 0.31 0.32 0.33 0.36 0.37 0.38"}, "peaks_in_eV_(and_Mb)": {"r²SCAN, whole hole": "533.5 (1.17), 537.3 (0.60)", "r²SCAN, half a hole": "533.5 (1.41), 538.5 (0.73), 540.5 (0.72)", "LAK, whole hole": "533.5 (1.09), 537.3 (0.58)"}, "edge_eV": {"r²SCAN, whole hole": 531.18, "r²SCAN, half a hole": 530.95, "LAK, whole hole": 531.11}, "mean_energy_eV": {"r²SCAN, whole hole": 538.12, "r²SCAN, half a hole": 538.12, "LAK, whole hole": 538.1}}, "change_from_the_perfect_film_eV": {"edge": {"r²SCAN, whole hole": -0.8, "r²SCAN, half a hole": -0.91, "LAK, whole hole": -0.86}, "mean energy": {"r²SCAN, whole hole": -0.12, "r²SCAN, half a hole": -0.28, "LAK, whole hole": -0.15}}, "run_times": ["r²SCAN ground state, with core levels and field gradients, in VASP, 2 runs (167 to 168 atoms): 731 to 851 s each on 16 vCPUs (AMD EPYC).", "r²SCAN single point with a core hole, and its absorption at that density, in VASP, 2 runs (167 to 168 atoms): 1,837 to 2,005 s each on 16 vCPUs (AMD EPYC).", "r²SCAN single point with half a core hole, and its absorption at that density, in VASP, 2 runs (167 to 168 atoms): 1,725 to 2,483 s each on 16 vCPUs (AMD EPYC).", "LAK single point with a core hole, and its absorption at that density, in VASP, 2 runs (167 to 168 atoms): 1,950 to 2,730 s each on 16 vCPUs (AMD EPYC).", "LAK ground state, with core levels and field gradients, in VASP, 2 runs (167 to 168 atoms): 546 to 1,009 s each on 16 vCPUs (AMD EPYC)."]}